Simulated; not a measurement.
{"formula": "ZrTiN2", "space_group": "I4_1/amd", "property": "orbital make-up of the electronic states", "method": {"name": "r²SCAN, with Löwdin's projections of the states", "program": "our DFT code", "known_error": "In our tests on 61 crystals, our DFT code and VASP agreed within 0.05 eV on a centre and 1 point on a share nine times in ten, but another choice of orbitals often changes a share by 10 to 60% of itself, and typically moves a centre by 0.1 eV, or by 0.3 for an early metal's d and 0.7 for a metal's p."}, "notes": ["Our DFT code projects the states on free atoms' orbitals, made orthogonal by Löwdin's method, and our own script averages over energy, so counts and shares are approximate.", "A shell's centre is the mean energy of the middle 80% of its filled states, over all its element's atoms, and its marks are the means around their 10% and 90% points. Its count includes its share of the bonds, so a formally empty shell has one too.", "What a shell has below the lowest energy that is counted, as in the 2s bands of N, O and F, is left out, so its count can be short.", "Energies are from the Fermi level, and states are counted down to −12 eV. A shell may have gaps between its marks, so its centre is a mean and needn't be a level. Weight in a distant band can pull a mark far out, and the centre too.", "Densities of states are of both spins, and are converged to about 5%, except beside narrow peaks and in dips. Those at the Fermi level are averaged over about 0.1 eV, so beside a steep edge they take in its tail.", "The rest of the states lies in shells that aren't named, such as most elements' outer s, or in no orbital, as between the atoms. Most metals' empty p shells aren't projected on, so their neighbours' counts and shares take in part of that weight."], "caution": "The crystal's structure or ground state is in some doubt; see the notes after the results.", "structure": {"origin_choice": 2, "cell": {"a": 4.443, "c": 8.814}, "sites": [["Zr", "4a", 0, 0.75, 0.125], ["Ti", "4b", 0, 0.25, 0.375], ["N", "8e", 0, 0.25, 0.1305]], "relaxed_in": "r²SCAN", "starting_structure": "a calculated one from the Alexandria database"}, "values": {"filled_shells": {"Zr 4d": {"electrons_per_atom": 2.4, "centre_eV": -4.6, "lower_mark_eV": -7.0, "upper_mark_eV": -0.7}, "Ti 3d": {"electrons_per_atom": 2.5, "centre_eV": -3.55, "lower_mark_eV": -6.3, "upper_mark_eV": -0.3}, "N 2p": {"electrons_per_atom": 4.2, "centre_eV": -5.31, "lower_mark_eV": -6.9, "upper_mark_eV": -3.6}}, "states_at_the_fermi_level_per_eV_per_atom": 0.41, "mean_states_per_eV_per_atom_in_ranges_from_the_fermi_level": {"−1.5 to 0 eV": 0.26, "−0.3 to 0 eV": 0.38, "0 to 0.3 eV": 0.44, "0 to 1.5 eV": 0.67}, "shares_at_the_fermi_level_percent": {"Ti 3d": 59, "Zr 4d": 25, "N 2p": 14, "the rest": 3}, "states_at_the_fermi_level_per_eV_per_atom_of_its_element": {"Zr 4d": 0.41, "Ti 3d": 0.95, "N 2p": 0.11}}, "ground_state": {"method": "r²SCAN", "program": "our DFT code", "energy_above_hull_meV_per_atom": 76, "magnetic_order": "none"}, "notes_on_the_results": {"notes": ["Within 1.5 eV of the Fermi level the density of states, per eV and atom and averaged over about 0.1 eV, is highest (0.85) at +1.35 eV. Within 1.5 eV of the Fermi level it is lowest (0.14) at the lower end of that range.", "The remaining notes are on the crystal's structure and ground state.", "Another structure of this formula, one from the Materials Project in space group R-3m, lies 15 meV per atom below the crystal."]}, "run_times": {"this_property": ["Our DFT code, r²SCAN single point with density of states (8 atoms, 9×9×9 k-mesh, 17×17×17 k-mesh for the density of states): 7 s on 16 vCPUs (AMD EPYC)."]}}